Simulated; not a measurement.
{"formula": "LiLuIn2F6", "space_group": "Fm-3m", "property": "refractive index and optical absorption", "method": {"name": "r²SCAN by independent particles, moved to HSE06's gap, without excitons, local fields, phonons or spin–orbit coupling", "program": "dft", "known_error": "In our tests on 54 crystals with direct gaps over 1.2 eV, it missed the refractive index measured below the gap by 3% on average, while Abbe numbers were about a quarter too high, and absorption near the edge was often only half the measured."}, "notes": ["r²SCAN puts lutetium's filled 4f level too high, so it may form the valence top here or mix into it, where a real crystal's doesn't.", "The onsets share the error of HSE06's gap. In our tests on 31 oxides and halides of Zn, Cd, Ga, In, Ge, Sn or Sb, HSE06's gap was nearly always narrower than the measured one, by 0.55 eV on average.", "The remaining notes are on the crystal's structure and ground state.", "The gap of a halide in r²SCAN is typically 25 to 35% too narrow, by our tests."], "structure": {"cell": {"a": 8.451}, "sites": [["Li", "4a", 0, 0, 0], ["Lu", "4b", 0.5, 0.5, 0.5], ["In", "8c", 0.25, 0.25, 0.25], ["F", "24e", 0.2472, 0, 0]], "relaxed_in": "r²SCAN", "starting_structure": "a calculated one from the Open Quantum Materials Database"}, "values": {"refractive_index_at_long_wavelengths": 1.87, "electronic_permittivity": 3.49, "refractive_index_at_589_nm": 1.93, "abbe_number": 18, "onset_of_direct_absorption_at_1_per_μm_eV": 4.2, "onset_above_band_gap_eV": 0.2, "onset_of_direct_absorption_at_10_per_μm_eV": 4.29, "direct_absorption_at_589_nm_per_μm": 0, "efficiency_of_an_ideal_solar_cell_0.5_μm_thick_by_direct_absorption_percent": 0.0}, "ground_state": {"method": "r²SCAN", "program": "dft", "energy_above_hull_meV_per_atom": 144, "magnetic_order": "none"}, "notes_on_the_results": {"notes": ["Every transition is moved up by 0.59 eV, which makes the least direct gap 4.00 eV, as in HSE06. That is also its band gap.", "The transition across r²SCAN's least direct gap, at X, is forbidden or nearly so: its Kane energy 2|p|²/m is under 0.01 eV. The first transition at that point whose mean Kane energy is 1 eV or more lies 0.21 eV higher.", "Up to 11 eV, the mean ε₂, smoothed by 0.1 eV, has peaks of 5.3 at 5.4 eV, 3.8 at 6.9 eV, 3.1 at 8.9 eV and 2.4 at 10.1 eV."]}, "run_times": {"this_property": ["HSE06 single point (10 atoms, 4×4×4 k-mesh): 25 s on 16 vCPUs (Intel Xeon).", "r²SCAN single point with independent-particle optics (10 atoms, 5×5×5 k-mesh, 86 bands, k·p interpolation between the k-points): 20 s on 4 vCPUs (Intel Xeon).", "r²SCAN single point with independent-particle optics (10 atoms, 5×5×5 k-mesh, 1 k-point for the optics, 22 empty bands): 7 s on 4 vCPUs (Intel Xeon).", "Together these used 8.5 vCPU-minutes."]}}